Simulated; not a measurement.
{"material": "amorphous Ba₀.₈Al₀.₂O₁.₁ on 4H-SiC", "family": "amorphous insulators on GaN and silicon carbide", "design": {"channel": "4H-SiC", "host": "Ba", "guest": "Al", "share": 0.2, "nitrogen": 0}, "what": "one periodic stack of amorphous Ba₀.₈Al₀.₂O₁.₁ and 4H-SiC(0001), with two interfaces", "formula": "Al8Ba32C120H24O56Si120", "method": "Quenched from the melt with the learned potential PET-MAD, and partly relaxed in r²SCAN with the channel's inner planes held. The barriers use this stack's line-up, HSE06 edges for the channel, and dielectric-dependent PBE0 edges for the vibrating glass. The channel is two mirrored halves, whose backs are capped with hydrogen and face each other across a gap.", "check_against_measurements": {"summary": "Barriers for holes were compared with 18 photoemission values from three groups, mostly of simple oxides on GaN. A change of insulator within one group's values was 0.63 eV off, against 1.03 eV for predicting no change, but among the metal oxides alone it was hardly better than predicting no change. Barriers for electrons failed the same check (1.6 eV off, no better than no change), and oxynitrides, the interface's own dipole and the other properties are unchecked.", "properties": {"barrier for holes": {"bar": "missed, with an error in a change of 0.63 eV, where 0.5 was allowed and predicting no change gives 1.03", "least_change_taken_as_resolved": "0.65 eV"}}, "failed": {"barrier for electrons": "an error in a change of 1.63 eV, against a bar of 0.50 and 1.60 for predicting no change"}}, "known_limit": "Against 12 measured cases on GaN and SiC, ten of this method's conduction edges were within about 0.8 eV, as often high as low. MgO's was about 3 eV too low, and that of an oxide of Al and Ti 1.5 eV too high. So a change in the barrier for electrons between insulators was no better than predicting none.", "caveats": ["By our own rule, a cell is partly crystallised if its cations' strongest Bragg peak is over half a perfect crystal's. Glassy ones have 0.15 to 0.4 of it, and some lie between.", "The hybrid's gaps of these glasses can miss those of real films by about 2 eV either way. Silica's is 9.9 eV against a measured 8.9 (Afanas'ev and Stesmans, 2000), and MgO's barriers on GaN are 2.3 eV for holes and 0.1 for electrons, against a measured 1.2 and 2.8 (Supardan and colleagues, 2019)."], "quench_ps": 13.8, "partly_crystallised": false, "strongest_bragg_peak_of_the_cations": 0.372, "barriers_ev": {"electrons": 0.044, "holes": 1.294}, "r2scan_gap_at_one_k_point_ev": 0.573, "largest_force_left_ev_angstrom": 0.07, "structure_from_learned_potential": {"lattice_angstrom": [[9.228, 5.328, 0.0], [-9.228, 5.328, 0.0], [0.0, 0.0, 48.988]], "sites_fractional": [["Si", 0.003, 0.5047, 0.5609], ["Si", 0.1805, 0.8363, 0.5599], ["Si", 0.0057, 0.9995, 0.5627], ["Si", 0.1632, 0.3359, 0.5624], ["Si", 0.3329, 0.6654, 0.5482], ["Si", 0.3385, 0.168, 0.5594], ["Si", 0.5, 0.5002, 0.5617], ["Si", 0.6661, 0.8287, 0.561], ["Si", 0.5035, 0.0028, 0.5599], ["Si", 0.6713, 0.3346, 0.5596], ["Si", 0.8343, 0.6673, 0.5614], ["Si", 0.8338, 0.1623, 0.5616], ["C", 0.1664, 0.6662, 0.5451], ["C", 0.3392, 0.0032, 0.5459], ["C", 0.1692, 0.1697, 0.5487], ["C", 0.333, 0.4975, 0.5469], ["C", 0.5017, 0.8348, 0.5468], ["C", 0.5035, 0.3363, 0.5471], ["C", 0.6664, 0.6649, 0.5475], ["C", 0.8354, 0.9963, 0.5483], ["C", 0.6699, 0.1663, 0.5469], ["C", 0.836, 0.5021, 0.5475], ["C", 0.0065, 0.8335, 0.5486], ["C", 0.9988, 0.334, 0.548], ["Si", 0.1647, 0.6663, 0.5067], ["Si", 0.3342, 0.0012, 0.5079], ["Si", 0.1661, 0.1667, 0.5092], ["Si", 0.333, 0.4976, 0.5074], ["Si", 0.5019, 0.8354, 0.5072], ["Si", 0.5011, 0.3342, 0.5085], ["Si", 0.6673, 0.6662, 0.5088], ["Si", 0.8344, 0.9992, 0.5091], ["Si", 0.6674, 0.1671, 0.5084], ["Si", 0.8334, 0.5001, 0.5086], ["Si", 0.0009, 0.8339, 0.5092], ["Si", 0.999, 0.3327, 0.509], ["C", 0.1667, 0.5, 0.4953], ["C", 0.3333, 0.8333, 0.4953], ["C", 0.1667, 1.0, 0.4953], ["C", 0.3333, 0.3333, 0.4953], ["C", 0.5, 0.6667, 0.4953], ["C", 0.5, 0.1667, 0.4953], ["C", 0.6667, 0.5, 0.4953], ["C", 0.8333, 0.8333, 0.4953], ["C", 0.6667, 1.0, 0.4953], ["C", 0.8333, 0.3333, 0.4953], ["C", 0.0, 0.6667, 0.4953], ["C", 0.0, 0.1667, 0.4953], ["Si", 0.1667, 0.5, 0.4566], ["Si", 0.3333, 0.8333, 0.4566], ["Si", 0.1667, 1.0, 0.4566], ["Si", 0.3333, 0.3333, 0.4566], ["Si", 0.5, 0.6667, 0.4566], ["Si", 0.5, 0.1667, 0.4566], ["Si", 0.6667, 0.5, 0.4566], ["Si", 0.8333, 0.8333, 0.4566], ["Si", 0.6667, 1.0, 0.4566], ["Si", 0.8333, 0.3333, 0.4566], ["Si", 0.0, 0.6667, 0.4566], ["Si", 0.0, 0.1667, 0.4566], ["C", 0.1667, 0.6667, 0.4437], ["C", 0.3333, 0.0, 0.4437], ["C", 0.1667, 0.1667, 0.4437], ["C", 0.3333, 0.5, 0.4437], ["C", 0.5, 0.8333, 0.4437], ["C", 0.5, 0.3333, 0.4437], ["C", 0.6667, 0.6667, 0.4437], ["C", 0.8333, 0.0, 0.4437], ["C", 0.6667, 0.1667, 0.4437], ["C", 0.8333, 0.5, 0.4437], ["C", 0.0, 0.8333, 0.4437], ["C", 0.0, 0.3333, 0.4437], ["Si", 0.1667, 0.6667, 0.4052], ["Si", 0.3333, 0.0, 0.4052], ["Si", 0.1667, 0.1667, 0.4052], ["Si", 0.3333, 0.5, 0.4052], ["Si", 0.5, 0.8333, 0.4052], ["Si", 0.5, 0.3333, 0.4052], ["Si", 0.6667, 0.6667, 0.4052], ["Si", 0.8333, 0.0, 0.4052], ["Si", 0.6667, 0.1667, 0.4052], ["Si", 0.8333, 0.5, 0.4052], ["Si", 0.0, 0.8333, 0.4052], ["Si", 0.0, 0.3333, 0.4052], ["C", 1.0, 0.5, 0.3925], ["C", 0.1667, 0.8333, 0.3925], ["C", 0.0, 0.0, 0.3925], ["C", 0.1667, 0.3333, 0.3925], ["C", 0.3333, 0.6667, 0.3925], ["C", 0.3333, 0.1667, 0.3925], ["C", 0.5, 0.5, 0.3925], ["C", 0.6667, 0.8333, 0.3925], ["C", 0.5, 1.0, 0.3925], ["C", 0.6667, 0.3333, 0.3925], ["C", 0.8333, 0.6667, 0.3925], ["C", 0.8333, 0.1667, 0.3925], ["Si", 1.0, 0.5, 0.3538], ["Si", 0.1667, 0.8333, 0.3538], ["Si", 0.0, 0.0, 0.3538], ["Si", 0.1667, 0.3333, 0.3538], ["Si", 0.3333, 0.6667, 0.3538], ["Si", 0.3333, 0.1667, 0.3538], ["Si", 0.5, 0.5, 0.3538], ["Si", 0.6667, 0.8333, 0.3538], ["Si", 0.5, 1.0, 0.3538], ["Si", 0.6667, 0.3333, 0.3538], ["Si", 0.8333, 0.6667, 0.3538], ["Si", 0.8333, 0.1667, 0.3538], ["C", 0.1667, 0.6667, 0.3409], ["C", 0.3333, 0.0, 0.3409], ["C", 0.1667, 0.1667, 0.3409], ["C", 0.3333, 0.5, 0.3409], ["C", 0.5, 0.8333, 0.3409], ["C", 0.5, 0.3333, 0.3409], ["C", 0.6667, 0.6667, 0.3409], ["C", 0.8333, 0.0, 0.3409], ["C", 0.6667, 0.1667, 0.3409], ["C", 0.8333, 0.5, 0.3409], ["C", 0.0, 0.8333, 0.3409], ["C", 0.0, 0.3333, 0.3409], ["H", 0.1667, 0.6667, 0.3191], ["H", 0.3333, 0.0, 0.3191], ["H", 0.1667, 0.1667, 0.3191], ["H", 0.3333, 0.5, 0.3191], ["H", 0.5, 0.8333, 0.3191], ["H", 0.5, 0.3333, 0.3191], ["H", 0.6667, 0.6667, 0.3191], ["H", 0.8333, 0.0, 0.3191], ["H", 0.6667, 0.1667, 0.3191], ["H", 0.8333, 0.5, 0.3191], ["H", 0.0, 0.8333, 0.3191], ["H", 0.0, 0.3333, 0.3191], ["Si", 0.9905, 0.4904, 0.9992], ["Si", 0.168, 0.8362, 0.9977], ["Si", 0.9998, 0.0004, 0.9975], ["Si", 0.1647, 0.3296, 0.9997], ["Si", 0.3257, 0.6625, 0.9978], ["Si", 0.3322, 0.1678, 0.9976], ["Si", 0.502, 0.5066, 0.9981], ["Si", 0.6613, 0.8385, 0.9976], ["Si", 0.5051, 0.0128, 0.9988], ["Si", 0.6672, 0.3378, 0.0105], ["Si", 0.8329, 0.6691, 0.9975], ["Si", 0.836, 0.1684, 0.0107], ["C", 0.1593, 0.6627, 0.0112], ["C", 0.335, 0.0038, 0.0118], ["C", 0.1659, 0.1646, 0.0122], ["C", 0.3324, 0.4994, 0.012], ["C", 0.4953, 0.8368, 0.0112], ["C", 0.4988, 0.3354, 0.0125], ["C", 0.6678, 0.6727, 0.0113], ["C", 0.832, 0.9993, 0.0127], ["C", 0.6696, 0.1708, 0.0152], ["C", 0.8339, 0.5046, 0.0136], ["C", 0.9993, 0.8342, 0.0113], ["C", 0.002, 0.3349, 0.0146], ["Si", 0.1657, 0.6665, 0.0503], ["Si", 0.3324, 0.9996, 0.0505], ["Si", 0.1668, 0.1654, 0.0507], ["Si", 0.3338, 0.5005, 0.0506], ["Si", 0.4979, 0.8328, 0.0503], ["Si", 0.4982, 0.3338, 0.052], ["Si", 0.6666, 0.6683, 0.0503], ["Si", 0.8335, 0.9982, 0.052], ["Si", 0.6659, 0.166, 0.0538], ["Si", 0.835, 0.503, 0.0524], ["Si", 0.0003, 0.8339, 0.0502], ["Si", 0.0022, 0.3351, 0.0528], ["C", 0.1667, 0.5, 0.0641], ["C", 0.3333, 0.8333, 0.0641], ["C", 0.1667, 1.0, 0.0641], ["C", 0.3333, 0.3333, 0.0641], ["C", 0.5, 0.6667, 0.0641], ["C", 0.5, 0.1667, 0.0641], ["C", 0.6667, 0.5, 0.0641], ["C", 0.8333, 0.8333, 0.0641], ["C", 0.6667, 1.0, 0.0641], ["C", 0.8333, 0.3333, 0.0641], ["C", 0.0, 0.6667, 0.0641], ["C", 0.0, 0.1667, 0.0641], ["Si", 0.1667, 0.5, 0.1028], ["Si", 0.3333, 0.8333, 0.1028], ["Si", 0.1667, 1.0, 0.1028], ["Si", 0.3333, 0.3333, 0.1028], ["Si", 0.5, 0.6667, 0.1028], ["Si", 0.5, 0.1667, 0.1028], ["Si", 0.6667, 0.5, 0.1028], ["Si", 0.8333, 0.8333, 0.1028], ["Si", 0.6667, 1.0, 0.1028], ["Si", 0.8333, 0.3333, 0.1028], ["Si", 0.0, 0.6667, 0.1028], ["Si", 0.0, 0.1667, 0.1028], ["C", 0.1667, 0.6667, 0.1157], ["C", 0.3333, 0.0, 0.1157], ["C", 0.1667, 0.1667, 0.1157], ["C", 0.3333, 0.5, 0.1157], ["C", 0.5, 0.8333, 0.1157], ["C", 0.5, 0.3333, 0.1157], ["C", 0.6667, 0.6667, 0.1157], ["C", 0.8333, 0.0, 0.1157], ["C", 0.6667, 0.1667, 0.1157], ["C", 0.8333, 0.5, 0.1157], ["C", 0.0, 0.8333, 0.1157], ["C", 0.0, 0.3333, 0.1157], ["Si", 0.1667, 0.6667, 0.1542], ["Si", 0.3333, 0.0, 0.1542], ["Si", 0.1667, 0.1667, 0.1542], ["Si", 0.3333, 0.5, 0.1542], ["Si", 0.5, 0.8333, 0.1542], ["Si", 0.5, 0.3333, 0.1542], ["Si", 0.6667, 0.6667, 0.1542], ["Si", 0.8333, 0.0, 0.1542], ["Si", 0.6667, 0.1667, 0.1542], ["Si", 0.8333, 0.5, 0.1542], ["Si", 0.0, 0.8333, 0.1542], ["Si", 0.0, 0.3333, 0.1542], ["C", 1.0, 0.5, 0.1669], ["C", 0.1667, 0.8333, 0.1669], ["C", 0.0, 0.0, 0.1669], ["C", 0.1667, 0.3333, 0.1669], ["C", 0.3333, 0.6667, 0.1669], ["C", 0.3333, 0.1667, 0.1669], ["C", 0.5, 0.5, 0.1669], ["C", 0.6667, 0.8333, 0.1669], ["C", 0.5, 1.0, 0.1669], ["C", 0.6667, 0.3333, 0.1669], ["C", 0.8333, 0.6667, 0.1669], ["C", 0.8333, 0.1667, 0.1669], ["Si", 1.0, 0.5, 0.2056], ["Si", 0.1667, 0.8333, 0.2056], ["Si", 0.0, 0.0, 0.2056], ["Si", 0.1667, 0.3333, 0.2056], ["Si", 0.3333, 0.6667, 0.2056], ["Si", 0.3333, 0.1667, 0.2056], ["Si", 0.5, 0.5, 0.2056], ["Si", 0.6667, 0.8333, 0.2056], ["Si", 0.5, 1.0, 0.2056], ["Si", 0.6667, 0.3333, 0.2056], ["Si", 0.8333, 0.6667, 0.2056], ["Si", 0.8333, 0.1667, 0.2056], ["C", 0.1667, 0.6667, 0.2185], ["C", 0.3333, 0.0, 0.2185], ["C", 0.1667, 0.1667, 0.2185], ["C", 0.3333, 0.5, 0.2185], ["C", 0.5, 0.8333, 0.2185], ["C", 0.5, 0.3333, 0.2185], ["C", 0.6667, 0.6667, 0.2185], ["C", 0.8333, 0.0, 0.2185], ["C", 0.6667, 0.1667, 0.2185], ["C", 0.8333, 0.5, 0.2185], ["C", 0.0, 0.8333, 0.2185], ["C", 0.0, 0.3333, 0.2185], ["H", 0.1667, 0.6667, 0.2403], ["H", 0.3333, 0.0, 0.2403], ["H", 0.1667, 0.1667, 0.2403], ["H", 0.3333, 0.5, 0.2403], ["H", 0.5, 0.8333, 0.2403], ["H", 0.5, 0.3333, 0.2403], ["H", 0.6667, 0.6667, 0.2403], ["H", 0.8333, 0.0, 0.2403], ["H", 0.6667, 0.1667, 0.2403], ["H", 0.8333, 0.5, 0.2403], ["H", 0.0, 0.8333, 0.2403], ["H", 0.0, 0.3333, 0.2403], ["Ba", 0.6482, 0.5028, 0.6292], ["Ba", 0.9851, 0.4116, 0.8757], ["O", 0.801, 0.4198, 0.9064], ["O", 0.5878, 0.4476, 0.8114], ["O", 0.1334, 0.3137, 0.9677], ["Ba", 0.7053, 0.0978, 0.7406], ["O", 0.0519, 0.7093, 0.6848], ["O", 0.1932, 0.4707, 0.7905], ["Al", 0.9842, 0.1196, 0.8759], ["Ba", 0.2161, 0.5638, 0.69], ["O", 0.8263, 0.6652, 0.5946], ["Ba", 0.8776, 0.2324, 0.8047], ["Ba", 0.4353, 0.9697, 0.7957], ["O", 0.7486, 0.0377, 0.6906], ["O", 0.6379, 0.8143, 0.5937], ["O", 0.55, 0.0723, 0.9679], ["Ba", 0.4332, 0.8658, 0.9348], ["O", 0.8306, 0.1511, 0.5946], ["Ba", 0.937, 0.9084, 0.7679], ["Ba", 0.1411, 0.9613, 0.8406], ["Ba", 0.0237, 0.1477, 0.6998], ["Ba", 0.4783, 0.6763, 0.7692], ["O", 0.8318, 0.6467, 0.9648], ["O", 0.6314, 0.189, 0.8216], ["Ba", 0.892, 0.1793, 0.944], ["Al", 0.1408, 0.4191, 0.7552], ["O", 0.0653, 0.6646, 0.8593], ["Ba", 0.315, 0.3941, 0.8294], ["O", 0.4404, 0.7652, 0.6626], ["O", 0.0656, 0.242, 0.9043], ["Ba", 0.7502, 0.7808, 0.926], ["O", 0.0856, 0.168, 0.8453], ["O", 0.6654, 0.8651, 0.9653], ["O", 0.1636, 0.3533, 0.5953], ["Al", 0.4781, 0.6809, 0.8807], ["O", 0.6648, 0.3224, 0.5934], ["Ba", 0.3068, 0.454, 0.9304], ["Ba", 0.8099, 0.9509, 0.6291], ["Al", 0.2453, 0.7638, 0.8714], ["O", 0.7079, 0.9665, 0.7899], ["O", 0.3117, 0.6491, 0.9651], ["Ba", 0.736, 0.8778, 0.8369], ["O", 0.9834, 0.999, 0.9648], ["O", 0.2207, 0.8306, 0.5915], ["O", 0.5348, 0.576, 0.9006], ["Ba", 0.2112, 0.8237, 0.7303], ["O", 0.3621, 0.1679, 0.8049], ["O", 0.6784, 0.6066, 0.7612], ["O", 0.9458, 0.4414, 0.9677], ["O", 0.3587, 0.1633, 0.5927], ["Ba", 0.1715, 0.0376, 0.9266], ["Ba", 0.6245, 0.3594, 0.9451], ["O", 0.5855, 0.8578, 0.8937], ["O", 0.5105, 0.009, 0.5936], ["Ba", 0.9393, 0.3476, 0.6267], ["O", 0.2591, 0.8823, 0.8986], ["O", 0.9413, 0.8579, 0.7178], ["O", 0.1116, 0.3398, 0.6632], ["O", 0.4806, 0.4979, 0.5946], ["O", 0.2991, 0.4453, 0.7373], ["Ba", 0.6934, 0.5348, 0.8646], ["Ba", 0.4395, 0.3126, 0.7561], ["O", 0.5184, 0.2007, 0.6415], ["O", 0.5885, 0.2449, 0.7284], ["Ba", 0.0306, 0.6382, 0.9324], ["Al", 0.5225, 0.2689, 0.8235], ["Ba", 0.8303, 0.5053, 0.73], ["O", 0.4676, 0.8496, 0.7366], ["O", 0.7908, 0.7161, 0.6662], ["Al", 0.7415, 0.5682, 0.7922], ["Al", 0.962, 0.8133, 0.6835], ["O", 0.8339, 0.1379, 0.8651], ["Ba", 0.078, 0.6394, 0.8023], ["O", 0.8351, 0.4767, 0.7829], ["O", 0.021, 0.5344, 0.5935], ["Ba", 0.5148, 0.04, 0.6781], ["Ba", 0.379, 0.7008, 0.6123], ["O", 0.4893, 0.2812, 0.8585], ["O", 0.9933, 0.2362, 0.7541], ["O", 0.3509, 0.8736, 0.8436], ["Ba", 0.0455, 0.7855, 0.6248], ["O", 0.85, 0.7281, 0.8119], ["O", 0.5102, 0.5033, 0.9656], ["Ba", 0.6268, 0.7685, 0.6969], ["O", 0.3457, 0.1857, 0.965], ["O", 0.2915, 0.6346, 0.8867], ["Al", 0.5119, 0.1629, 0.607], ["O", 0.1585, 0.8696, 0.7771], ["O", 0.1767, 0.8458, 0.9649], ["Ba", 0.2199, 0.2123, 0.6296], ["O", 0.9526, 0.9476, 0.8868], ["O", 0.0575, 0.9786, 0.6643], ["O", 0.0159, 0.9994, 0.5962], ["O", 0.0955, 0.5475, 0.7408], ["Ba", 0.5714, 0.0879, 0.8717], ["O", 0.5117, 0.6489, 0.8473]]}, "structure_after_r2scan": {"lattice_angstrom": [[9.228, 5.328, 0.0], [-9.228, 5.328, 0.0], [0.0, 0.0, 48.988]], "sites_fractional": [["Si", 0.002, 0.5031, 0.5604], ["Si", 0.1787, 0.8355, 0.5595], ["Si", 0.0047, 0.9978, 0.5623], ["Si", 0.1626, 0.3338, 0.5619], ["Si", 0.3319, 0.6642, 0.5493], ["Si", 0.3381, 0.1671, 0.559], ["Si", 0.4993, 0.4995, 0.5611], ["Si", 0.6657, 0.8281, 0.5606], ["Si", 0.502, 0.0017, 0.5593], ["Si", 0.6699, 0.3329, 0.5592], ["Si", 0.8326, 0.6655, 0.5611], ["Si", 0.8329, 0.1611, 0.5612], ["C", 0.1662, 0.6654, 0.545], ["C", 0.3376, 0.0021, 0.5456], ["C", 0.1687, 0.1682, 0.5485], ["C", 0.332, 0.4967, 0.5466], ["C", 0.5009, 0.8336, 0.5466], ["C", 0.5029, 0.3355, 0.5468], ["C", 0.6662, 0.6645, 0.5471], ["C", 0.835, 0.9957, 0.548], ["C", 0.6692, 0.1655, 0.5466], ["C", 0.8347, 0.5006, 0.5473], ["C", 0.0047, 0.8318, 0.5483], ["C", 0.9981, 0.3327, 0.5478], ["Si", 0.165, 0.666, 0.5068], ["Si", 0.334, 0.001, 0.5078], ["Si", 0.1661, 0.1664, 0.5092], ["Si", 0.3327, 0.4978, 0.5074], ["Si", 0.5013, 0.8348, 0.5072], ["Si", 0.5011, 0.3342, 0.5085], ["Si", 0.6673, 0.6661, 0.5087], ["Si", 0.8343, 0.9989, 0.5091], ["Si", 0.6672, 0.1669, 0.5084], ["Si", 0.8331, 0.4996, 0.5086], ["Si", 0.0007, 0.8334, 0.5092], ["Si", 0.9987, 0.3324, 0.509], ["C", 0.1667, 0.5, 0.4953], ["C", 0.3333, 0.8333, 0.4953], ["C", 0.1667, 1.0, 0.4953], ["C", 0.3333, 0.3333, 0.4953], ["C", 0.5, 0.6667, 0.4953], ["C", 0.5, 0.1667, 0.4953], ["C", 0.6667, 0.5, 0.4953], ["C", 0.8333, 0.8333, 0.4953], ["C", 0.6667, 1.0, 0.4953], ["C", 0.8333, 0.3333, 0.4953], ["C", 0.0, 0.6667, 0.4953], ["C", 0.0, 0.1667, 0.4953], ["Si", 0.1667, 0.5, 0.4566], ["Si", 0.3333, 0.8333, 0.4566], ["Si", 0.1667, 1.0, 0.4566], ["Si", 0.3333, 0.3333, 0.4566], ["Si", 0.5, 0.6667, 0.4566], ["Si", 0.5, 0.1667, 0.4566], ["Si", 0.6667, 0.5, 0.4566], ["Si", 0.8333, 0.8333, 0.4566], ["Si", 0.6667, 1.0, 0.4566], ["Si", 0.8333, 0.3333, 0.4566], ["Si", 0.0, 0.6667, 0.4566], ["Si", 0.0, 0.1667, 0.4566], ["C", 0.1667, 0.6667, 0.4437], ["C", 0.3333, 0.0, 0.4437], ["C", 0.1667, 0.1667, 0.4437], ["C", 0.3333, 0.5, 0.4437], ["C", 0.5, 0.8333, 0.4437], ["C", 0.5, 0.3333, 0.4437], ["C", 0.6667, 0.6667, 0.4437], ["C", 0.8333, 0.0, 0.4437], ["C", 0.6667, 0.1667, 0.4437], ["C", 0.8333, 0.5, 0.4437], ["C", 0.0, 0.8333, 0.4437], ["C", 0.0, 0.3333, 0.4437], ["Si", 0.1667, 0.6667, 0.4052], ["Si", 0.3333, 0.0, 0.4052], ["Si", 0.1667, 0.1667, 0.4052], ["Si", 0.3333, 0.5, 0.4052], ["Si", 0.5, 0.8333, 0.4052], ["Si", 0.5, 0.3333, 0.4052], ["Si", 0.6667, 0.6667, 0.4052], ["Si", 0.8333, 0.0, 0.4052], ["Si", 0.6667, 0.1667, 0.4052], ["Si", 0.8333, 0.5, 0.4052], ["Si", 0.0, 0.8333, 0.4052], ["Si", 0.0, 0.3333, 0.4052], ["C", 1.0, 0.5, 0.3925], ["C", 0.1667, 0.8333, 0.3925], ["C", 0.0, 0.0, 0.3925], ["C", 0.1667, 0.3333, 0.3925], ["C", 0.3333, 0.6667, 0.3925], ["C", 0.3333, 0.1667, 0.3925], ["C", 0.5, 0.5, 0.3925], ["C", 0.6667, 0.8333, 0.3925], ["C", 0.5, 1.0, 0.3925], ["C", 0.6667, 0.3333, 0.3925], ["C", 0.8333, 0.6667, 0.3925], ["C", 0.8333, 0.1667, 0.3925], ["Si", 1.0, 0.5, 0.3538], ["Si", 0.1667, 0.8333, 0.3538], ["Si", 0.0, 0.0, 0.3538], ["Si", 0.1667, 0.3333, 0.3538], ["Si", 0.3333, 0.6667, 0.3538], ["Si", 0.3333, 0.1667, 0.3538], ["Si", 0.5, 0.5, 0.3538], ["Si", 0.6667, 0.8333, 0.3538], ["Si", 0.5, 1.0, 0.3538], ["Si", 0.6667, 0.3333, 0.3538], ["Si", 0.8333, 0.6667, 0.3538], ["Si", 0.8333, 0.1667, 0.3538], ["C", 0.1667, 0.6667, 0.3409], ["C", 0.3333, 0.0, 0.3409], ["C", 0.1667, 0.1667, 0.3409], ["C", 0.3333, 0.5, 0.3409], ["C", 0.5, 0.8333, 0.3409], ["C", 0.5, 0.3333, 0.3409], ["C", 0.6667, 0.6667, 0.3409], ["C", 0.8333, 0.0, 0.3409], ["C", 0.6667, 0.1667, 0.3409], ["C", 0.8333, 0.5, 0.3409], ["C", 0.0, 0.8333, 0.3409], ["C", 0.0, 0.3333, 0.3409], ["H", 0.1667, 0.6667, 0.3191], ["H", 0.3333, 0.0, 0.3191], ["H", 0.1667, 0.1667, 0.3191], ["H", 0.3333, 0.5, 0.3191], ["H", 0.5, 0.8333, 0.3191], ["H", 0.5, 0.3333, 0.3191], ["H", 0.6667, 0.6667, 0.3191], ["H", 0.8333, 0.0, 0.3191], ["H", 0.6667, 0.1667, 0.3191], ["H", 0.8333, 0.5, 0.3191], ["H", 0.0, 0.8333, 0.3191], ["H", 0.0, 0.3333, 0.3191], ["Si", 0.9889, 0.4884, 0.9988], ["Si", 0.167, 0.8345, 0.9974], ["Si", 0.9992, 0.9983, 0.9977], ["Si", 0.1624, 0.3272, 0.9997], ["Si", 0.3242, 0.66, 0.9975], ["Si", 0.3309, 0.1665, 0.9972], ["Si", 0.5013, 0.5055, 0.9978], ["Si", 0.6608, 0.837, 0.9974], ["Si", 0.5035, 0.0102, 0.9984], ["Si", 0.6662, 0.3361, 0.01], ["Si", 0.832, 0.6678, 0.9975], ["Si", 0.8346, 0.1677, 0.0101], ["C", 0.1589, 0.6617, 0.0109], ["C", 0.3338, 0.0022, 0.0115], ["C", 0.1652, 0.1633, 0.0122], ["C", 0.3313, 0.4977, 0.0117], ["C", 0.4943, 0.8346, 0.0108], ["C", 0.4978, 0.3343, 0.0122], ["C", 0.6671, 0.6718, 0.0112], ["C", 0.8313, 0.9988, 0.0124], ["C", 0.6675, 0.1687, 0.0151], ["C", 0.8324, 0.5027, 0.0134], ["C", 0.999, 0.8328, 0.0113], ["C", 0.0007, 0.3338, 0.0146], ["Si", 0.1652, 0.6658, 0.05], ["Si", 0.3321, 0.9991, 0.0502], ["Si", 0.1668, 0.1649, 0.0505], ["Si", 0.3336, 0.5, 0.0504], ["Si", 0.4973, 0.8322, 0.05], ["Si", 0.4982, 0.3336, 0.0518], ["Si", 0.6664, 0.6682, 0.0501], ["Si", 0.8335, 0.9985, 0.0519], ["Si", 0.6656, 0.1656, 0.0538], ["Si", 0.8345, 0.5025, 0.0522], ["Si", 0.0002, 0.8336, 0.0501], ["Si", 0.0018, 0.3346, 0.0527], ["C", 0.1667, 0.5, 0.0641], ["C", 0.3333, 0.8333, 0.0641], ["C", 0.1667, 1.0, 0.0641], ["C", 0.3333, 0.3333, 0.0641], ["C", 0.5, 0.6667, 0.0641], ["C", 0.5, 0.1667, 0.0641], ["C", 0.6667, 0.5, 0.0641], ["C", 0.8333, 0.8333, 0.0641], ["C", 0.6667, 1.0, 0.0641], ["C", 0.8333, 0.3333, 0.0641], ["C", 0.0, 0.6667, 0.0641], ["C", 0.0, 0.1667, 0.0641], ["Si", 0.1667, 0.5, 0.1028], ["Si", 0.3333, 0.8333, 0.1028], ["Si", 0.1667, 1.0, 0.1028], ["Si", 0.3333, 0.3333, 0.1028], ["Si", 0.5, 0.6667, 0.1028], ["Si", 0.5, 0.1667, 0.1028], ["Si", 0.6667, 0.5, 0.1028], ["Si", 0.8333, 0.8333, 0.1028], ["Si", 0.6667, 1.0, 0.1028], ["Si", 0.8333, 0.3333, 0.1028], ["Si", 0.0, 0.6667, 0.1028], ["Si", 0.0, 0.1667, 0.1028], ["C", 0.1667, 0.6667, 0.1157], ["C", 0.3333, 0.0, 0.1157], ["C", 0.1667, 0.1667, 0.1157], ["C", 0.3333, 0.5, 0.1157], ["C", 0.5, 0.8333, 0.1157], ["C", 0.5, 0.3333, 0.1157], ["C", 0.6667, 0.6667, 0.1157], ["C", 0.8333, 0.0, 0.1157], ["C", 0.6667, 0.1667, 0.1157], ["C", 0.8333, 0.5, 0.1157], ["C", 0.0, 0.8333, 0.1157], ["C", 0.0, 0.3333, 0.1157], ["Si", 0.1667, 0.6667, 0.1542], ["Si", 0.3333, 0.0, 0.1542], ["Si", 0.1667, 0.1667, 0.1542], ["Si", 0.3333, 0.5, 0.1542], ["Si", 0.5, 0.8333, 0.1542], ["Si", 0.5, 0.3333, 0.1542], ["Si", 0.6667, 0.6667, 0.1542], ["Si", 0.8333, 0.0, 0.1542], ["Si", 0.6667, 0.1667, 0.1542], ["Si", 0.8333, 0.5, 0.1542], ["Si", 0.0, 0.8333, 0.1542], ["Si", 0.0, 0.3333, 0.1542], ["C", 1.0, 0.5, 0.1669], ["C", 0.1667, 0.8333, 0.1669], ["C", 0.0, 0.0, 0.1669], ["C", 0.1667, 0.3333, 0.1669], ["C", 0.3333, 0.6667, 0.1669], ["C", 0.3333, 0.1667, 0.1669], ["C", 0.5, 0.5, 0.1669], ["C", 0.6667, 0.8333, 0.1669], ["C", 0.5, 1.0, 0.1669], ["C", 0.6667, 0.3333, 0.1669], ["C", 0.8333, 0.6667, 0.1669], ["C", 0.8333, 0.1667, 0.1669], ["Si", 1.0, 0.5, 0.2056], ["Si", 0.1667, 0.8333, 0.2056], ["Si", 0.0, 0.0, 0.2056], ["Si", 0.1667, 0.3333, 0.2056], ["Si", 0.3333, 0.6667, 0.2056], ["Si", 0.3333, 0.1667, 0.2056], ["Si", 0.5, 0.5, 0.2056], ["Si", 0.6667, 0.8333, 0.2056], ["Si", 0.5, 1.0, 0.2056], ["Si", 0.6667, 0.3333, 0.2056], ["Si", 0.8333, 0.6667, 0.2056], ["Si", 0.8333, 0.1667, 0.2056], ["C", 0.1667, 0.6667, 0.2185], ["C", 0.3333, 0.0, 0.2185], ["C", 0.1667, 0.1667, 0.2185], ["C", 0.3333, 0.5, 0.2185], ["C", 0.5, 0.8333, 0.2185], ["C", 0.5, 0.3333, 0.2185], ["C", 0.6667, 0.6667, 0.2185], ["C", 0.8333, 0.0, 0.2185], ["C", 0.6667, 0.1667, 0.2185], ["C", 0.8333, 0.5, 0.2185], ["C", 0.0, 0.8333, 0.2185], ["C", 0.0, 0.3333, 0.2185], ["H", 0.1667, 0.6667, 0.2403], ["H", 0.3333, 0.0, 0.2403], ["H", 0.1667, 0.1667, 0.2403], ["H", 0.3333, 0.5, 0.2403], ["H", 0.5, 0.8333, 0.2403], ["H", 0.5, 0.3333, 0.2403], ["H", 0.6667, 0.6667, 0.2403], ["H", 0.8333, 0.0, 0.2403], ["H", 0.6667, 0.1667, 0.2403], ["H", 0.8333, 0.5, 0.2403], ["H", 0.0, 0.8333, 0.2403], ["H", 0.0, 0.3333, 0.2403], ["Ba", 0.6417, 0.4984, 0.6286], ["Ba", 0.9713, 0.3962, 0.8778], ["O", 0.7847, 0.4163, 0.9055], ["O", 0.565, 0.4252, 0.8095], ["O", 0.1275, 0.3074, 0.9678], ["Ba", 0.6922, 0.081, 0.7415], ["O", 0.0419, 0.6951, 0.6843], ["O", 0.1821, 0.4509, 0.79], ["Al", 0.9677, 0.1001, 0.8758], ["Ba", 0.2096, 0.5503, 0.6904], ["O", 0.8229, 0.6626, 0.5942], ["Ba", 0.8663, 0.2067, 0.806], ["Ba", 0.419, 0.949, 0.7959], ["O", 0.744, 0.029, 0.6917], ["O", 0.6379, 0.8145, 0.5933], ["O", 0.5492, 0.0681, 0.9673], ["Ba", 0.4291, 0.8579, 0.9346], ["O", 0.8293, 0.1486, 0.5942], ["Ba", 0.916, 0.8853, 0.7682], ["Ba", 0.1198, 0.9354, 0.8397], ["Ba", 0.0212, 0.1368, 0.7004], ["Ba", 0.4637, 0.6571, 0.7705], ["O", 0.8317, 0.6455, 0.9647], ["O", 0.6162, 0.1717, 0.821], ["Ba", 0.8871, 0.1612, 0.9452], ["Al", 0.1252, 0.3969, 0.7551], ["O", 0.0538, 0.6455, 0.8589], ["Ba", 0.2954, 0.3707, 0.8307], ["O", 0.4356, 0.7575, 0.6626], ["O", 0.0563, 0.2223, 0.904], ["Ba", 0.7369, 0.7633, 0.926], ["O", 0.0586, 0.1406, 0.8436], ["O", 0.666, 0.8642, 0.9649], ["O", 0.1612, 0.3483, 0.5948], ["Al", 0.462, 0.6624, 0.8802], ["O", 0.6628, 0.3197, 0.593], ["Ba", 0.3009, 0.4421, 0.9311], ["Ba", 0.8117, 0.9447, 0.6289], ["Al", 0.2326, 0.7471, 0.8715], ["O", 0.6932, 0.9432, 0.79], ["O", 0.3093, 0.6439, 0.9646], ["Ba", 0.7188, 0.858, 0.8382], ["O", 0.9823, 0.9942, 0.9648], ["O", 0.2176, 0.8311, 0.5911], ["O", 0.5229, 0.5605, 0.8998], ["Ba", 0.1964, 0.8054, 0.7306], ["O", 0.3446, 0.1443, 0.8039], ["O", 0.6689, 0.5957, 0.7612], ["O", 0.9423, 0.4378, 0.9673], ["O", 0.3603, 0.1638, 0.5922], ["Ba", 0.1652, 0.0298, 0.9267], ["Ba", 0.6274, 0.3571, 0.9462], ["O", 0.5698, 0.8407, 0.8923], ["O", 0.5084, 0.0074, 0.593], ["Ba", 0.9413, 0.3438, 0.6258], ["O", 0.2474, 0.8664, 0.8986], ["O", 0.9344, 0.8451, 0.7177], ["O", 0.1076, 0.3269, 0.663], ["O", 0.4791, 0.4978, 0.5938], ["O", 0.279, 0.4171, 0.7362], ["Ba", 0.6784, 0.5157, 0.8642], ["Ba", 0.4281, 0.2991, 0.7563], ["O", 0.5141, 0.1931, 0.6414], ["O", 0.577, 0.2293, 0.7271], ["Ba", 0.0263, 0.635, 0.9323], ["Al", 0.504, 0.2486, 0.8226], ["Ba", 0.8209, 0.4922, 0.7302], ["O", 0.4541, 0.8287, 0.7369], ["O", 0.783, 0.7087, 0.6658], ["Al", 0.7252, 0.5503, 0.7924], ["Al", 0.954, 0.8015, 0.6833], ["O", 0.8204, 0.1262, 0.8659], ["Ba", 0.0616, 0.6137, 0.803], ["O", 0.82, 0.461, 0.7827], ["O", 0.0202, 0.5326, 0.593], ["Ba", 0.5113, 0.0343, 0.6785], ["Ba", 0.3815, 0.7065, 0.6123], ["O", 0.4686, 0.2619, 0.8573], ["O", 0.9758, 0.2148, 0.7546], ["O", 0.3363, 0.857, 0.8437], ["Ba", 0.0402, 0.7732, 0.6245], ["O", 0.83, 0.7062, 0.8132], ["O", 0.5114, 0.5037, 0.9652], ["Ba", 0.6209, 0.7597, 0.6973], ["O", 0.3436, 0.1846, 0.9645], ["O", 0.2758, 0.6158, 0.8869], ["Al", 0.5109, 0.1604, 0.6069], ["O", 0.1383, 0.8417, 0.7777], ["O", 0.1759, 0.8424, 0.9644], ["Ba", 0.2166, 0.2045, 0.629], ["O", 0.9332, 0.9266, 0.8862], ["O", 0.0513, 0.967, 0.6641], ["O", 0.0146, 0.9956, 0.5957], ["O", 0.0813, 0.5252, 0.7402], ["Ba", 0.5543, 0.0721, 0.8713], ["O", 0.4907, 0.6292, 0.8465]]}, "definitions": "The barrier for holes is the channel's valence edge less the insulator's, and that for electrons is the insulator's conduction edge less the channel's. By our own rule, the glass's valence edge passes over one filled level for every 20 anions, which in oxides usually puts it 0.2 to 0.7 eV under the highest, and with nitrogen can put it further. Its conduction edge passes over up to as many empty levels that are spread over fewer than ten atoms.", "run_times": ["r²SCAN and HSE06 on the channel's crystal (8 atoms): 8 s on 16 vCPUs (Intel Xeon).", "melt, quench and vibrations of the glass with PET-MAD, 6 runs (105 atoms): 2,397 to 2,538 s each on 4 vCPUs (AMD EPYC).", "r²SCAN relaxation of the glass in the DFT code, 6 runs (105 atoms): 205 to 1,038 s each on 16 vCPUs (AMD EPYC, Intel Xeon).", "levels of the glass in the DFT code, once with HSE06 and twice with dielectric-dependent PBE0, 6 runs (105 atoms): 529 to 970 s each on 16 vCPUs (AMD EPYC, Intel Xeon).", "melt and quench of the insulator on the channel with PET-MAD, 10 runs (264 atoms): 744 to 1,580 s each on 16 vCPUs (AMD EPYC, Intel Xeon).", "r²SCAN relaxation of the stack in the DFT code, 10 runs (360 atoms): 208 to 429 s each on 16 vCPUs (AMD EPYC, Intel Xeon)."]}